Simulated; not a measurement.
{"material": "amorphous Si₀.₉Ca₀.₁O₁.₉ on Si", "family": "amorphous insulators on silicon, germanium and other cubic channels", "design": {"channel": "Si", "host": "Si", "guest": "Ca", "share": 0.1, "nitrogen": 0}, "what": "one cell of amorphous Si₀.₉Ca₀.₁O₁.₉", "formula": "Ca4O76Si36", "method": "Quenched from the melt with the learned potential PET-MAD, which also gave the vibrations, and relaxed with its cell in r²SCAN (our DFT code). The gap with vibrations is from one snapshot, so its difference from the gap at rest is noisy. A gap is at Γ. It passes over one filled level for every 20 anions, and up to as many empty ones that are spread over fewer than ten atoms. The optical permittivity is from r²SCAN in VASP.", "check_against_measurements": {"summary": "This method failed its check, against internal photoemission from one group on 12 channels and photoemission from seven groups on silicon. Between channels, a change in the insulator's conduction edge over the channel's valence edge was 0.68 eV off (root mean square), where 0.5 was allowed and predicting no change gives 0.70. A change of insulator was 0.69 eV off for electrons, against 0.64, and 0.87 for holes, against 0.92. Without silica, both were about twice as far off as predicting no change. Against internal photoemission, the conduction edges of insulators other than silica lay 0.5 eV too low on silicon, on average, and 0.5 eV too high on germanium. Barriers for holes were 0.7 eV too high on average, and Al₂O₃'s and HfO₂'s on silicon 0.9 to 2.3 eV too high. Nine of the alloy channels weren't compared, SiGe among them. The channel's gap, which the barrier for electrons subtracts, is unchecked, as are the density, the permittivity and the bonds.", "properties": {}}, "caveats": ["By our own rule, a cell is partly crystallised if its cations' strongest Bragg peak is over half a perfect crystal's. Glassy ones have 0.15 to 0.4 of it, and some lie between.", "The hybrid's gaps of these glasses can miss those of real films by about 2 eV either way. Silica's is 9.9 eV against a measured 8.9 (Afanas'ev and Stesmans, 2000)."], "quench_ps": 13.8, "partly_crystallised": false, "density_g_cm3": 2.356, "optical_permittivity_zz": 2.239, "gap_ev": {"r2scan": 4.823, "hse06": 5.875, "dielectric_dependent_pbe0": 8.575, "dielectric_dependent_pbe0_with_vibrations": 8.485}, "cations": {"Ca": {"anions_around": 6.25, "median_bond_angstrom": 2.464}, "Si": {"anions_around": 4.0, "median_bond_angstrom": 1.619}}, "largest_force_left_ev_angstrom": 0.042, "structure_from_learned_potential": {"lattice_angstrom": [[11.955, 0.0, 0.0], [0.0, 11.955, 0.0], [0.0, 0.0, 11.955]], "sites_fractional": [["O", 0.7558, 0.1363, 0.0389], ["O", 0.2524, 0.9445, 0.9034], ["O", 0.55, 0.9416, 0.3128], ["O", 0.2896, 0.6569, 0.4094], ["O", 0.444, 0.6708, 0.5603], ["O", 0.4438, 0.3154, 0.6478], ["O", 0.0998, 0.765, 0.7654], ["Si", 0.9983, 0.5262, 0.3106], ["O", 0.9993, 0.5586, 0.4435], ["O", 0.6611, 0.8185, 0.4537], ["O", 0.6608, 0.5537, 0.8886], ["O", 0.56, 0.4092, 0.4903], ["O", 0.4802, 0.5877, 0.7606], ["O", 0.4536, 0.8647, 0.1308], ["Si", 0.1983, 0.57, 0.1619], ["O", 0.1517, 0.5873, 0.0355], ["Si", 0.3194, 0.6166, 0.5354], ["Si", 0.2163, 0.6986, 0.7528], ["O", 0.9074, 0.7469, 0.1285], ["O", 0.3207, 0.7694, 0.7998], ["O", 0.1584, 0.0739, 0.0317], ["Si", 0.3671, 0.1422, 0.3126], ["Si", 0.2596, 0.9409, 0.4251], ["Si", 0.8205, 0.6605, 0.1821], ["Si", 0.5986, 0.938, 0.4385], ["O", 0.8456, 0.3278, 0.9535], ["Si", 0.4539, 0.8603, 0.267], ["O", 0.2797, 0.079, 0.4061], ["O", 0.5843, 0.7272, 0.0106], ["Si", 0.1399, 0.0216, 0.9061], ["Si", 0.0911, 0.2087, 0.7223], ["Si", 0.9778, 0.7035, 0.7706], ["O", 0.8244, 0.6836, 0.4739], ["O", 0.8876, 0.7932, 0.8139], ["O", 0.5521, 0.5183, 0.079], ["O", 0.2925, 0.2664, 0.2915], ["Ca", 0.2534, 0.9384, 0.1331], ["O", 0.1826, 0.2935, 0.6818], ["O", 0.8813, 0.5637, 0.2543], ["O", 0.4439, 0.3421, 0.1436], ["Si", 0.6829, 0.1066, 0.5888], ["O", 0.8136, 0.1136, 0.6202], ["Si", 0.5073, 0.943, 0.6589], ["O", 0.9825, 0.2653, 0.7858], ["O", 0.0601, 0.4225, 0.9168], ["Ca", 0.3731, 0.3266, 0.468], ["O", 0.468, 0.1886, 0.3834], ["O", 0.071, 0.1998, 0.2047], ["O", 0.6105, 0.0307, 0.6784], ["Si", 0.5429, 0.8554, 0.0262], ["Si", 0.0996, 0.5507, 0.9161], ["Si", 0.9741, 0.3164, 0.9103], ["Ca", 0.0919, 0.1363, 0.4188], ["O", 0.7361, 0.7241, 0.268], ["O", 0.242, 0.2672, 0.072], ["O", 0.0209, 0.7759, 0.4862], ["O", 0.3991, 0.9746, 0.7346], ["Si", 0.6125, 0.5395, 0.7641], ["O", 0.1264, 0.9422, 0.377], ["O", 0.0363, 0.1419, 0.6129], ["Si", 0.9608, 0.2713, 0.26], ["Si", 0.5689, 0.3424, 0.6135], ["O", 0.0802, 0.8853, 0.1408], ["O", 0.3161, 0.4847, 0.5495], ["O", 0.4411, 0.5199, 0.3379], ["O", 0.9523, 0.9876, 0.4926], ["Si", 0.7144, 0.7066, 0.4009], ["Si", 0.9314, 0.0532, 0.6089], ["O", 0.4636, 0.8884, 0.9223], ["O", 0.2008, 0.577, 0.8237], ["O", 0.7534, 0.6024, 0.0805], ["O", 0.5369, 0.8162, 0.7016], ["O", 0.4931, 0.9392, 0.5245], ["Si", 0.5676, 0.3991, 0.1446], ["O", 0.2685, 0.8907, 0.5429], ["Si", 0.9501, 0.664, 0.5149], ["O", 0.0143, 0.3952, 0.2862], ["Si", 0.0068, 0.8889, 0.4146], ["O", 0.3055, 0.6491, 0.1925], ["O", 0.0991, 0.5932, 0.2494], ["Si", 0.7691, 0.0021, 0.0271], ["O", 0.6484, 0.9385, 0.0423], ["O", 0.0277, 0.9477, 0.9069], ["O", 0.6772, 0.0428, 0.4687], ["O", 0.1407, 0.1133, 0.8086], ["O", 0.6159, 0.4203, 0.2709], ["Si", 0.9534, 0.8699, 0.1685], ["O", 0.3606, 0.0775, 0.1977], ["O", 0.6612, 0.3266, 0.0794], ["Si", 0.3597, 0.8946, 0.8365], ["O", 0.9522, 0.6452, 0.6505], ["Si", 0.1271, 0.1965, 0.0811], ["O", 0.4763, 0.7306, 0.3007], ["O", 0.9358, 0.2087, 0.3719], ["O", 0.6438, 0.2341, 0.5903], ["O", 0.2488, 0.4476, 0.1813], ["O", 0.8626, 0.9589, 0.114], ["Si", 0.6366, 0.6023, 0.0139], ["Si", 0.5227, 0.687, 0.6674], ["Si", 0.3776, 0.6383, 0.3087], ["Si", 0.3116, 0.3292, 0.1715], ["O", 0.6385, 0.5957, 0.4126], ["Ca", 0.3076, 0.4181, 0.7231], ["O", 0.9413, 0.971, 0.7131], ["O", 0.6294, 0.417, 0.7117], ["O", 0.8618, 0.2835, 0.1684], ["O", 0.9892, 0.6149, 0.8726], ["O", 0.9303, 0.8745, 0.3055], ["O", 0.8096, 0.9786, 0.8988], ["Si", 0.9147, 0.9244, 0.8357], ["Si", 0.5692, 0.487, 0.3791], ["O", 0.0291, 0.2308, 0.9972], ["O", 0.3281, 0.8853, 0.314], ["Si", 0.7818, 0.2676, 0.0608], ["O", 0.2311, 0.6641, 0.6257], ["O", 0.6504, 0.6338, 0.6709]]}, "structure_after_r2scan": {"lattice_angstrom": [[11.857, -0.247, 0.166], [-0.247, 12.078, -0.054], [0.166, -0.054, 11.757]], "sites_fractional": [["O", 0.7512, 0.1297, 0.0444], ["O", 0.2547, 0.9449, 0.9074], ["O", 0.5568, 0.9424, 0.3093], ["O", 0.2889, 0.645, 0.41], ["O", 0.444, 0.6759, 0.5598], ["O", 0.4544, 0.3173, 0.6627], ["O", 0.0982, 0.762, 0.7669], ["Si", 0.9903, 0.5285, 0.3117], ["O", 0.986, 0.558, 0.4474], ["O", 0.6619, 0.8217, 0.4531], ["O", 0.6689, 0.5636, 0.878], ["O", 0.5573, 0.4065, 0.4855], ["O", 0.4855, 0.5881, 0.7566], ["O", 0.4489, 0.8619, 0.1332], ["Si", 0.198, 0.5674, 0.1664], ["O", 0.1497, 0.5809, 0.0398], ["Si", 0.3218, 0.6101, 0.537], ["Si", 0.2137, 0.6982, 0.7511], ["O", 0.9081, 0.7489, 0.1198], ["O", 0.32, 0.7699, 0.7981], ["O", 0.16, 0.0778, 0.0319], ["Si", 0.3639, 0.1493, 0.3178], ["Si", 0.2568, 0.9452, 0.4328], ["Si", 0.8197, 0.6617, 0.1781], ["Si", 0.6051, 0.9401, 0.436], ["O", 0.8455, 0.3149, 0.9463], ["Si", 0.454, 0.8611, 0.2714], ["O", 0.2754, 0.0833, 0.4149], ["O", 0.5774, 0.7209, 0.011], ["Si", 0.1453, 0.0227, 0.905], ["Si", 0.1078, 0.2029, 0.7146], ["Si", 0.9736, 0.7003, 0.7776], ["O", 0.8191, 0.688, 0.476], ["O", 0.8867, 0.7905, 0.8222], ["O", 0.5507, 0.5086, 0.0651], ["O", 0.2822, 0.2656, 0.3006], ["Ca", 0.2579, 0.9443, 0.1333], ["O", 0.2058, 0.2848, 0.6688], ["O", 0.8789, 0.5678, 0.25], ["O", 0.4389, 0.3412, 0.1477], ["Si", 0.6914, 0.1139, 0.5853], ["O", 0.8224, 0.1208, 0.6191], ["Si", 0.5131, 0.9464, 0.6596], ["O", 0.9991, 0.2611, 0.7781], ["O", 0.0579, 0.4205, 0.916], ["Ca", 0.3487, 0.2998, 0.5062], ["O", 0.463, 0.1987, 0.3906], ["O", 0.0601, 0.2024, 0.2045], ["O", 0.6166, 0.0374, 0.6777], ["Si", 0.5404, 0.8479, 0.0272], ["Si", 0.0954, 0.5493, 0.919], ["Si", 0.9768, 0.3093, 0.9047], ["Ca", 0.0855, 0.1332, 0.3982], ["O", 0.7357, 0.7247, 0.266], ["O", 0.2379, 0.2725, 0.0757], ["O", 0.0183, 0.7759, 0.4902], ["O", 0.4047, 0.9767, 0.7384], ["Si", 0.6208, 0.5481, 0.7524], ["O", 0.1272, 0.9401, 0.3761], ["O", 0.0484, 0.1349, 0.6067], ["Si", 0.9497, 0.2741, 0.2624], ["Si", 0.5764, 0.3453, 0.6084], ["O", 0.0813, 0.8926, 0.1366], ["O", 0.3247, 0.4809, 0.5587], ["O", 0.4424, 0.5204, 0.3293], ["O", 0.9481, 0.986, 0.4875], ["Si", 0.7112, 0.7084, 0.4014], ["Si", 0.9343, 0.0526, 0.6065], ["O", 0.4644, 0.8828, 0.9232], ["O", 0.1987, 0.5792, 0.8246], ["O", 0.7503, 0.603, 0.077], ["O", 0.5407, 0.8213, 0.7013], ["O", 0.4966, 0.9417, 0.5238], ["Si", 0.5663, 0.3964, 0.1393], ["O", 0.2607, 0.8965, 0.5522], ["Si", 0.9421, 0.6645, 0.5192], ["O", 0.0032, 0.3991, 0.2849], ["Si", 0.0054, 0.8849, 0.4153], ["O", 0.3096, 0.6471, 0.1893], ["O", 0.0986, 0.5958, 0.2559], ["Si", 0.7693, 0.9985, 0.0315], ["O", 0.6491, 0.929, 0.0467], ["O", 0.0298, 0.9496, 0.9021], ["O", 0.6859, 0.0464, 0.4644], ["O", 0.1534, 0.1123, 0.8046], ["O", 0.6183, 0.425, 0.2634], ["Si", 0.9532, 0.8708, 0.1658], ["O", 0.359, 0.0866, 0.2], ["O", 0.6563, 0.3197, 0.0731], ["Si", 0.3613, 0.8937, 0.8384], ["O", 0.9422, 0.6434, 0.6562], ["Si", 0.1227, 0.1973, 0.0799], ["O", 0.4756, 0.7344, 0.3052], ["O", 0.9265, 0.2109, 0.3764], ["O", 0.6516, 0.2389, 0.5848], ["O", 0.244, 0.4474, 0.1916], ["O", 0.8628, 0.959, 0.1178], ["Si", 0.6359, 0.6017, 0.0075], ["Si", 0.5259, 0.6928, 0.6648], ["Si", 0.3798, 0.6351, 0.3065], ["Si", 0.3055, 0.3314, 0.1806], ["O", 0.633, 0.5968, 0.4138], ["Ca", 0.3214, 0.4246, 0.7376], ["O", 0.9356, 0.967, 0.7083], ["O", 0.644, 0.4294, 0.697], ["O", 0.8536, 0.2839, 0.1685], ["O", 0.9853, 0.6115, 0.8793], ["O", 0.93, 0.8669, 0.3054], ["O", 0.8114, 0.9779, 0.9005], ["Si", 0.9149, 0.9224, 0.8351], ["Si", 0.5656, 0.4857, 0.3753], ["O", 0.0287, 0.2259, 0.9921], ["O", 0.3305, 0.8917, 0.3214], ["Si", 0.7766, 0.2614, 0.059], ["O", 0.2282, 0.6594, 0.6232], ["O", 0.6552, 0.6473, 0.6619]]}, "run_times": ["r²SCAN and HSE06 on the channel's crystal in our DFT code (8 atoms): 26 s on 16 vCPUs (Intel Xeon).", "melt, quench and vibrations of the glass with PET-MAD, 6 runs (116 atoms): 1,632 to 4,626 s each on 4 vCPUs (AMD EPYC, Intel Xeon).", "r²SCAN relaxation of the glass in our DFT code, 6 runs (116 atoms): 121 to 606 s each on 16 vCPUs (AMD EPYC, Intel Xeon).", "levels of the glass in our DFT code, once with HSE06 and twice with dielectric-dependent PBE0, 6 runs (116 atoms): 192 to 542 s each on 16 vCPUs (AMD EPYC, Intel Xeon).", "melt and quench of the insulator on the channel with PET-MAD, 10 runs (229 atoms): 772 to 1,442 s each on 16 vCPUs (AMD EPYC, Intel Xeon).", "r²SCAN relaxation of the stack in our DFT code, 10 runs (229 atoms): 102 to 323 s each on 16 vCPUs (AMD EPYC, Intel Xeon)."]}